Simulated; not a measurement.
{"formula": "Hf", "space_group": "P6/mmm", "property": "electron–phonon coupling and superconductivity", "method": {"name": "Harmonic phonons and their coupling to the electrons by linear response in r²SCAN, without spin–orbit coupling, and then the isotropic Eliashberg equations, with an assumed μ* of 0.13, the conventional value (arXiv:cond-mat/9604124), which we take at the phonons' root mean square energy", "program": "dft", "known_error": "In our tests on 39 superconductors it gave 0.3 to 5.5 times the measured transition temperature, and typically 1.3 times, on 20 its λ was typically 1.5 times the value inferred from experiment, and a few metals that hardly superconduct, or don't, got transitions of up to 12 K."}, "notes": ["The mesh of phonons stands for a supercell 12 Å wide. The electrons' smearing of 0.4 eV, with which the phonons were calculated, can hide a weak charge-density wave. For the sums over the Fermi surface, the phonons and their coupling were interpolated onto a much denser mesh.", "A transition temperature of zero means that none was found down to 0.1 K.", "Our own script gets the gap at 0 K, which is Δ and not 2Δ, from the isotropic transition by Mitrović's fit, the coherence length from that gap, and the penetration depth from λ and the plasma energy, as means over directions for a crystal without defects."], "caution": "Some of these results are doubtful; see the notes after them.", "values": {"electron_phonon_coupling_lambda": 0.37, "three_lowest_branches_share_of_lambda_percent": 39, "most_strongly_coupled_share_of_the_zone_that_gives_half_of_lambda_percent": 34, "superconducting_temperature_K": 0.12, "superconducting_temperature_at_other_mu_star_K": {"0.10": 0.33, "0.16": 0}, "superconducting_temperature_anisotropic_K": 0.14, "superconducting_temperature_by_mcmillans_formula_K": 0.13, "superconducting_temperature_by_allen_and_dynes_formula_K": 0.14, "superconducting_gap_meV": 0.018, "london_penetration_depth_nm": 65, "coherence_length_nm": 3500, "sommerfeld_coefficient_with_phonon_enhancement_mJ_per_K2_per_mol_of_formula_units": 2.0, "states_of_both_spins_at_fermi_level_per_eV_per_atom": 0.62, "plasma_energy_eV": 3.5, "root_mean_square_fermi_speed_1e6_m_per_s": 0.41, "coupling_weighted_logarithmic_mean_phonon_energy_meV": 12, "coupling_weighted_root_mean_square_phonon_energy_meV": 13, "lambda_times_mean_square_phonon_energy_meV2": 62, "phonon_energy_below_which_half_of_lambda_lies_meV": 12, "highest_phonon_energy_meV": 20}, "measured": ["Measured on Hf (hex, P63/mmc): Sommerfeld coefficient 2.16 mJ/(K²·mol of atoms).", "Measured on Hf (P63/mmc): Sommerfeld coefficient 2.16 mJ/(K²·mol of atoms) (normal state, critically selected value, low-temperature calorimetry).", "Measured on Hf (P63/mmc): electron–phonon coupling constant 0.34 (by McMillan's formula).", "Measured on Hf (P63/mmc): electron–phonon coupling constant 0.34 (by McMillan's formula, from Tc and Debye temperature, mu* = 0.13).", "Measured on Hf (hcp, P63/mmc): superconducting temperature 0.128 K.", "Measured on Hf (P63/mmc): superconducting temperature 0.13 K (crystalline element)."], "structure": {"cell": {"a": 4.974, "c": 3.089}, "sites": [["Hf", "1a", 0, 0, 0], ["Hf", "2d", "1/3", "2/3", 0.5]], "relaxed_in": "r²SCAN", "starting_structure": "a calculated one from the Open Quantum Materials Database"}, "ground_state": {"method": "r²SCAN", "program": "dft", "energy_above_hull_meV_per_atom": 34, "magnetic_order": "none"}, "notes_on_the_results": {"notes": ["The density of states is averaged over much less than 0.1 eV, and a mean over that range differs from it.", "The anisotropic transition temperature is from equations that let the gap vary over the Fermi surface, and follow the density of states away from the Fermi level. At a quarter of that temperature, the middle 90% of the states at the Fermi level have gaps of 0.016 to 0.026 meV, a spread of 49% of their mean. With a transition under 1 K, that spread is unsure, and isn't among the values.", "With an eighth of the points on the mesh for the Fermi surface, λ comes out 3% higher, and the transition within 0.1 K. The full mesh's density of states is within 3% of the converged one. The phonons' own mesh wasn't refined. At q = (0.5, 0, 0) and q = (0.5, 0, 0.5) in the reciprocal axes of the cell that is given, where a distortion would double the primitive cell, the phonons are merely interpolated, so an instability there could be missed.", "The remaining notes are on the crystal's structure and ground state.", "Another structure of this formula, a measured one (COD 1539076) in space group P6_3/mmc, lies 34 meV per atom below the crystal."]}, "run_times": {"this_property": ["r²SCAN single point (3 atoms, 200 k-points): 6 s on 4 vCPUs (AMD EPYC).", "r²SCAN relaxation (3 atoms, 768 k-points, 4 steps): 9 s on 4 vCPUs (AMD EPYC).", "r²SCAN relaxation (3 atoms, 4,116 k-points, 4 steps): 8 s on 16 vCPUs (AMD EPYC).", "r²SCAN DFPT electron–phonon coupling with its ground state, Boltzmann resistivity and Eliashberg equations (3 atoms, 972 k-points, 36-point q-mesh, 18,432-point fine k- and q-mesh): 22 min on 60 vCPUs (Intel Xeon).", "Together these used 22 vCPU-hours."]}}